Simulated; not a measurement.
{"formula": "Cu2UO2(PO4)2", "space_group": "C2/m", "property": "vacancy", "of": {"defect": "P vacancy", "charge": 0}, "method": {"name": "r²SCAN supercell, relaxed in a fixed cell", "program": "dft", "known_error": "In 25 pure metals the vacancy's energy was 0.3 eV from the measured one on average and up to 1.1 eV off, and five vacancies other than O's in compounds with a gap were 0.2 to 1.1 eV too low; no alloy or metallic compound was checked, and of magnetic compounds only two oxides, whose O vacancies were 0.3 and 0.9 eV too high."}, "notes": ["It is in an antiferromagnetic supercell of 90 atoms that repeats every 10.1 Å.", "In the compound the chemical potential of P is at most its element's, and wherever it is lower, the vacancy costs less by as much.", "Only the neutral defect was calculated, though in a crystal with a gap a charged one may cost less.", "The values leave out spin–orbit coupling.", "The remaining notes are on the crystal's structure and ground state.", "r²SCAN can choose the wrong magnetic order, or give one to a crystal that really has none."], "caution": "Some of these results are doubtful; see the notes after them.", "structure": {"cell": {"a": 14.124, "b": 5.775, "c": 5.036, "beta": 107.42}, "sites": [["Cu", "4e", 0.25, 0.25, 0], ["U", "2c", 0, 0, 0.5], ["P", "4i", 0.3502, 0, 0.5822], ["O", "4i", 0.0928, 0, 0.8365], ["O", "4i", 0.2796, 0, 0.276], ["O", "4i", 0.284, 0, 0.7806], ["O", "8j", 0.0878, 0.2815, 0.3671]], "relaxed_in": "r²SCAN", "starting_structure": "a calculated one from the Materials Project"}, "values": {"formation_energy_with_its_atom_put_in_its_element_eV": 12.29, "the_same_with_no_atom_moved_eV": 16.09, "element_as": "black P (space group Cmce; measured enthalpies usually start from red P or else from white P, which lies higher)", "change_of_net_moment_muB": 1.0}, "ground_state": {"method": "r²SCAN", "program": "dft", "energy_above_hull_meV_per_atom": 0, "magnetic_order": "antiferromagnetic"}, "notes_on_the_results": {"notes": ["Those differ slightly, which adds to the error of any difference between the runs, and can by itself fail a check.", "Relaxing moves the nearest atoms: 4 O by between 0.16 Å inwards and 0.20 Å outwards. That counts only the distance from the site, and the whole move is up to 1.25 Å. The distances that shorten by 0.4 Å or more, to under 3.6 Å, are 1 O–O from 2.50 to 1.28 Å, 1 Cu–O from 2.57 to 1.94 Å, 1 O–O from 2.51 to 1.39 Å, 1 Cu–O from 3.33 to 2.59 Å, 1 O–U from 4.15 to 3.53 Å, 2 Cu–O from 3.35 to 2.73 Å and 7 more, which may include new bonds. One further Cu atom moves by 0.6 Å.", "The crystal's gap in r²SCAN is 1.76 eV, and the vacancy leaves 5.0 electrons in it, about 0.8 eV above the valence band (from 0.6 to 1.0 eV in this cell), and 1.0 empty states in it, about 1.4 eV above the valence band. Further filled levels lie up to about 0.2 eV above the valence band.", "A learned potential (PET-OMat) gave DFT its first guess. It also pushed the atoms around this vacancy to look for other minima, and the lowest that it reached in that way led DFT to a higher form. Nine further starting structures for DFT had a new bond or two between the vacancy's anions, or one anion moved into the empty site. One of the first kind gave the lowest form. Also relaxed: the same site from a starting structure with an anion in the empty site, 0.13 eV higher (its largest move is O's 1.60 Å, its shortest new contact is O–O at 1.38 Å and its highest filled level lies about 1.0 eV above the valence band); the same site from a starting structure with bonded anions, 0.28 eV higher (its largest move is O's 1.39 Å, its shortest new contact is O–O at 1.28 Å and its highest filled level lies about 1.7 eV above the valence band); the same site from a pushed guess, 0.43 eV higher (its largest move is O's 0.94 Å, its shortest new contact is O–O at 1.27 Å and its highest filled level lies about 0.9 eV above the valence band); the same site from a starting structure with an anion in the empty site, 0.60 eV higher; the same site from a starting structure with an anion in the empty site, 0.84 eV higher; the same site from a starting structure with bonded anions, 0.87 eV higher; the same site from a starting structure with bonded anions, 0.90 eV higher; the same site from a starting structure with bonded anions, 1.03 eV higher.", "The remaining notes are on the crystal's structure and ground state.", "Without a U, the gap in r²SCAN of a compound with moments on an open d shell can be several times too narrow."]}, "run_times": {"this_property": ["The learned potential PET-OMat, relaxations of a supercell with a vacancy (89 atoms, 1 defect position): 5.7 min on 16 vCPUs (AMD EPYC).", "r²SCAN relaxation in a fixed cell, 10 runs (9 k-points, spin-polarised): from 98 s (89 atoms, 7 steps) to 7.8 min (89 atoms, 12 steps) on 16 vCPUs, summing to 39 min.", "r²SCAN single point, 8 runs (spin-polarised): from 7 s (30 atoms, 36 k-points) to 3.1 min (89 atoms, 12 k-points) on 16 vCPUs, summing to 11 min.", "r²SCAN single point, 4 runs (89 atoms, 9 k-points, spin-polarised): 3.2 to 9.8 min each on 16 vCPUs, summing to 28 min.", "r²SCAN relaxation in a fixed cell, 3 runs (89 atoms, 9 k-points, spin-polarised): from 33 min to 35 min (both of those: 22 steps) on 16 vCPUs (AMD EPYC), summing to 1.7 h.", "Together these used 49 vCPU-hours.", "Its runs, timed or not, include those on the perfect crystal, but not any shared ones behind its element's energy."]}}